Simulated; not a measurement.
{"material": "amorphous Zr₈₃Lu₁₇ oxide", "family": "amorphous high-κ oxides", "design": {"base": "Zr", "second": "Lu", "second_percent": 17, "third": null, "third_percent": 0, "fourth": null, "fourth_percent": 0, "nitrogen": 0}, "nominal_atomic_percent": {"Lu": 5.83, "O": 65.69, "Zr": 28.47}, "method": "One cell of this glass, which learned potentials quenched from the melt and DFT then relaxed. One cell's values scatter about the glass's. Springs kept the hot anions from pairing. So fast a quench leaves more disorder than a real glass has, and the composition may really crystallise or unmix. VASP then calculated the cells in r²SCAN+rVV10 at one k-point, without spin. A cell counts as relaxed if no force is over 0.15 eV/Å. A learned potential proposes how the ions follow a strain or a field, and directions in which it slides are pinned. That can leave one cell's modulus a fifth too high. The moduli are Voigt's averages, an upper bound. Neighbours are counted within 1.32 times the cation's usual distance to its three nearest anions, and their means are over the cations. The mean bond length averages each kind of bond's median. The formation energy is from the elements' crystals and molecules, whose runs had their own cutoff and k-meshes, with no correction. The electrons' responses are plain r²SCAN's. The spectrum is of independent electrons on a finer mesh, with the empty bands raised by HSE06's shift. Tauc's line is fitted where α is 30,000 to 200,000 per cm, and no gap is given where it ends well below the cells' lowest transitions. The index is at 633 nm, from ε∞ in a finite field, with that spectrum's dispersion.", "check_against_measurements": {"summary": "Against measurements on dense films and bulk glasses of oxides and oxynitrides, this method's mean error, and its root-mean-square error in a change, were: density 1% low and 5% (45 cases); Young's modulus 18% low and 21% (29 cases); index 1% high and 3% (34 cases); dielectric constant κ 3% low and 37% (76 cases); Tauc gap 13% low and 23% (31 cases, and 1 with no value). Over amorphous materials of all sorts, they were 1% high and 2% for 50 bond lengths, and 1% high and 13% for 53 coordination numbers. No formation energy or thermal conductivity was compared.", "properties": {"density": {"bar": "met", "least_change_taken_as_resolved": "12%"}, "Young's modulus": {"bar": "missed, with an error in a change of 21% (23% among films), against a bar of 11% and 64% for predicting no change", "least_change_taken_as_resolved": "26%"}, "refractive index": {"bar": "missed, with an error in a change of 4.1% among films, against a bar of 3.5% and 19% for predicting no change", "least_change_taken_as_resolved": "7%"}, "dielectric constant κ": {"bar": "missed, with an error in a change of 37% (45% among films), against a bar of 15% and 90% for predicting no change", "least_change_taken_as_resolved": "57%"}, "Tauc gap": {"bar": "missed, with an error in a change of 23%, against a bar of 9% and 39% for predicting no change", "least_change_taken_as_resolved": "26%"}, "mean bond length": {"bar": "missed, with an error in a change of 2.7% among films, against a bar of 2% and 22% for predicting no change", "least_change_taken_as_resolved": "4%"}, "mean coordination number": {"bar": "missed, with an error in a change of 13% (15% among films), against a bar of 10% and 69% for predicting no change", "least_change_taken_as_resolved": "17%"}}}, "known_limit": "In the comparison with measurements, five of nine films with much La or Zr had a calculated κ of 1.6 to 1.8 times the measured one, though two of LaLuO₃ had a third too little. So a rise in κ that comes from adding either may not be real.", "atoms_in_the_cell": {"Lu": 6, "O": 67, "Zr": 29}, "density_g_per_cm3": 6.042, "mean_coordination": 6.4, "mean_bond_length_angstrom": 2.143, "formation_energy_ev_per_atom": -3.669, "failures": ["It gave no elastic constants. They came out unstable, which this method's noise can cause."], "structure_from_the_learned_potential": {"cubic_cell_side_angstrom": 10.929, "positions_angstrom": {"Lu": [[7.854, 8.318, 0.514], [0.231, 7.636, 4.451], [4.838, 6.541, 2.392], [5.255, 3.829, 3.83], [6.189, 7.32, 6.142], [3.648, 0.792, 3.181]], "O": [[7.538, 5.632, 5.744], [7.468, 10.239, 10.404], [5.594, 3.387, 7.448], [6.458, 7.827, 9.97], [10.455, 9.826, 4.653], [0.127, 7.579, 9.386], [9.952, 7.704, 6.353], [8.56, 4.072, 0.899], [7.649, 1.634, 2.455], [4.086, 0.236, 9.78], [9.556, 6.234, 3.726], [7.95, 9.851, 2.25], [5.905, 2.238, 5.016], [4.384, 8.436, 1.792], [0.197, 8.436, 2.451], [7.518, 8.53, 7.589], [1.216, 5.739, 0.685], [3.761, 7.351, 7.007], [3.6, 4.839, 2.692], [8.438, 3.703, 3.634], [1.787, 2.421, 9.336], [4.186, 8.519, 9.43], [0.215, 4.616, 9.088], [1.198, 5.374, 4.495], [4.421, 4.979, 5.482], [2.302, 7.803, 4.864], [7.454, 8.783, 4.855], [9.245, 6.699, 0.855], [5.981, 5.981, 7.936], [2.342, 9.61, 7.496], [6.523, 0.606, 8.3], [2.66, 0.098, 1.343], [8.661, 5.368, 8.791], [2.025, 8.536, 10.81], [5.391, 10.616, 1.669], [5.203, 9.38, 6.896], [2.366, 10.74, 4.781], [4.8, 2.369, 2.348], [10.337, 4.767, 6.703], [3.23, 2.749, 4.458], [5.032, 7.694, 4.346], [9.795, 1.13, 3.658], [10.896, 2.989, 0.301], [4.856, 10.326, 4.32], [10.611, 0.608, 1.297], [3.842, 1.485, 7.532], [2.544, 3.254, 0.985], [6.272, 4.805, 2.323], [7.564, 2.995, 8.895], [4.933, 5.732, 0.379], [8.191, 0.396, 5.855], [10.798, 3.888, 2.811], [9.299, 10.569, 8.14], [8.727, 1.56, 10.873], [2.38, 4.103, 7.019], [1.273, 6.667, 7.277], [9.832, 9.265, 0.37], [0.884, 0.101, 9.909], [0.327, 2.876, 5.287], [6.937, 7.329, 2.231], [4.084, 3.681, 9.83], [1.063, 1.16, 6.902], [2.893, 6.089, 9.375], [1.488, 1.721, 2.971], [5.941, 2.276, 0.001], [9.993, 2.229, 8.549], [8.388, 2.955, 6.234]], "Zr": [[0.573, 3.154, 7.428], [4.937, 6.536, 9.508], [9.564, 2.51, 1.921], [8.213, 5.615, 2.279], [3.698, 9.621, 0.368], [6.084, 9.17, 3.267], [10.259, 6.421, 7.925], [9.291, 3.672, 9.942], [0.292, 7.482, 0.579], [9.917, 10.102, 2.571], [9.987, 4.504, 4.724], [1.879, 3.789, 3.148], [9.747, 10.871, 10.124], [2.701, 6.03, 5.935], [7.78, 1.878, 4.537], [8.297, 1.423, 7.668], [7.321, 4.574, 7.378], [3.583, 9.219, 5.647], [6.075, 9.509, 8.679], [5.273, 2.104, 9.01], [2.19, 7.903, 8.691], [2.302, 0.499, 8.416], [3.959, 3.058, 6.312], [8.768, 9.36, 6.246], [1.94, 4.451, 10.21], [6.876, 0.737, 0.874], [1.412, 1.497, 0.497], [0.675, 0.892, 4.805], [4.691, 3.712, 0.87]]}}, "structure_relaxed_by_dft": {"cubic_cell_side_angstrom": 10.943, "positions_angstrom": {"Lu": [[7.869, 8.375, 0.583], [0.219, 7.609, 4.449], [4.74, 6.592, 2.465], [5.334, 3.837, 3.921], [6.142, 7.356, 6.271], [3.707, 0.738, 3.161]], "O": [[7.2, 5.518, 5.603], [7.624, 10.288, 10.417], [5.57, 3.37, 7.412], [6.316, 7.985, 10.141], [10.538, 9.847, 4.623], [0.081, 7.635, 9.392], [9.959, 7.713, 6.353], [8.549, 4.129, 0.854], [7.641, 1.523, 2.379], [5.006, 0.12, 10.123], [9.527, 6.189, 3.724], [8.069, 9.734, 2.401], [5.967, 2.158, 5.022], [4.101, 8.467, 1.933], [0.241, 8.412, 2.457], [7.551, 8.553, 7.702], [1.208, 5.768, 0.59], [3.817, 7.335, 7.012], [3.606, 4.799, 2.79], [8.41, 3.667, 3.527], [1.798, 2.382, 9.426], [4.11, 8.593, 9.414], [0.217, 4.64, 9.02], [1.212, 5.376, 4.465], [4.311, 4.861, 5.551], [2.295, 7.799, 4.922], [7.444, 8.762, 4.988], [9.222, 6.733, 0.88], [6.051, 5.98, 8.062], [2.304, 9.639, 7.522], [6.614, 0.654, 8.164], [2.861, 0.246, 1.115], [8.677, 5.348, 8.708], [2.016, 8.582, 10.816], [5.533, 10.475, 1.789], [5.195, 9.416, 6.98], [2.383, 10.74, 4.814], [4.858, 2.351, 2.354], [10.291, 4.844, 6.586], [3.258, 2.627, 4.498], [5.013, 7.698, 4.434], [9.839, 1.148, 3.604], [10.87, 3.022, 0.225], [4.887, 10.318, 4.393], [10.591, 0.649, 1.236], [3.806, 1.435, 7.786], [2.503, 3.314, 1.015], [6.225, 4.826, 2.3], [7.561, 2.995, 8.81], [4.793, 5.796, 0.415], [8.288, 0.369, 5.8], [10.838, 3.815, 2.748], [9.377, 10.621, 8.128], [8.687, 1.631, 10.843], [2.343, 4.048, 7.098], [1.27, 6.677, 7.307], [9.886, 9.296, 0.409], [0.86, 0.085, 9.908], [0.44, 2.921, 5.179], [6.842, 7.361, 2.248], [4.084, 3.662, 9.865], [0.93, 1.213, 6.84], [2.9, 6.12, 9.35], [1.541, 1.624, 2.921], [6.07, 2.514, 0.016], [10.021, 2.289, 8.51], [8.491, 2.96, 6.123]], "Zr": [[0.472, 3.278, 7.328], [4.913, 6.597, 9.559], [9.5, 2.507, 1.836], [8.16, 5.619, 2.259], [3.822, 9.592, 0.386], [6.18, 9.143, 3.406], [10.271, 6.448, 7.939], [9.284, 3.693, 9.919], [0.309, 7.525, 0.571], [9.985, 10.108, 2.564], [9.999, 4.425, 4.611], [1.892, 3.736, 3.214], [9.711, 10.906, 10.169], [2.688, 6.028, 5.974], [7.806, 1.797, 4.45], [8.372, 1.437, 7.58], [7.284, 4.555, 7.306], [3.598, 9.224, 5.675], [6.033, 9.656, 8.771], [5.421, 2.151, 9.059], [2.154, 7.953, 8.737], [2.033, 0.561, 8.308], [3.897, 2.96, 6.38], [8.788, 9.364, 6.37], [1.96, 4.455, 10.178], [6.735, 0.76, 0.75], [1.392, 1.539, 0.486], [0.695, 0.877, 4.727], [4.662, 3.755, 0.916]]}}, "run_times": ["melt and quench on the learned potential PET-MAD-S 1.6 (with VASP's single points, to correct its pressure), 6 runs (99 to 102 atoms): 8,993 to 13,528 s each on 4 vCPUs (AMD EPYC).", "r²SCAN+rVV10 relaxation in VASP, 6 runs (99 to 102 atoms): 763 to 3,246 s each on 16 vCPUs (AMD EPYC, Intel Xeon).", "r²SCAN response to a field in VASP, 4 runs (99 to 102 atoms): 1,549 to 2,970 s each on 16 vCPUs (AMD EPYC, Intel Xeon).", "r²SCAN+rVV10 force constants in VASP, 4 runs (99 to 102 atoms): 691 to 1,142 s each on 16 vCPUs (AMD EPYC, Intel Xeon).", "r²SCAN+rVV10 elastic constants in VASP, 5 runs (99 to 102 atoms): 1,041 to 1,649 s each on 16 vCPUs (AMD EPYC, Intel Xeon).", "HSE06 levels in VASP, 4 runs (99 to 102 atoms): 470 to 1,086 s each on 16 vCPUs (AMD EPYC, Intel Xeon).", "r²SCAN optical spectrum in VASP, 4 runs (99 to 102 atoms): 911 to 1,346 s each on 16 vCPUs (AMD EPYC, Intel Xeon).", "r²SCAN+rVV10 elastic constants in VASP, with no result: 1,177 s on 16 vCPUs (Intel Xeon)."]}